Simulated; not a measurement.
{"formula": "Sc5Ga4Al", "space_group": "P4/mmm", "property": "relaxed structure and formation energy", "method": {"name": "r²SCAN", "program": "dft", "known_error": "On alloys and other crystals with few anions or none in our tests, it missed measured formation enthalpies by 0.05 eV per atom and volumes by 1.5% on average. Its competing phases and elements may have used any of our builds. Put on one zero, their energies agreed within 0.13 meV per atom in nine of ten, but about one magnetic run in fifty ended in another state."}, "notes": ["A learned potential took the relaxation's first steps, and DFT finished it. No distortion of lower symmetry was looked for, except any that an order of spins or orbitals brings, so the crystal may be unstable against one.", "The hull is built from a list of measured and predicted phases of these elements, in the same method. Most of those were relaxed by a learned potential and then loosely by DFT, which in a few left the potential's cell as it was.", "In our tests the cohesive energies of 22 transition metals missed by 0.4 eV per atom on average, and a compound carries its elements' errors in proportion.", "The states at the Fermi level are averaged over about 0.1 eV.", "A label such as Sc1 counts that element's sites, in the structure's order.", "The formation energy is relative to hcp Sc (ferromagnetic in r²SCAN, unlike the real metal; the moments lower that metal by about 40 meV per Sc atom), α-Ga and fcc Al.", "Our list of phases has no other structure of this formula, so none was compared."], "structure": {"cell": {"a": 3.343, "c": 16.747}, "sites": [["Sc", "1a", 0, 0, 0], ["Sc", "2g", 0, 0, 0.1994], ["Sc", "2g", 0, 0, 0.3974], ["Ga", "2h", 0.5, 0.5, 0.0997], ["Ga", "2h", 0.5, 0.5, 0.2992], ["Al", "1d", 0.5, 0.5, 0.5]], "relaxed_in": "r²SCAN", "before_relaxation": {"source": "a calculated one from the Alexandria database", "space_group": "P4/mmm", "cell": {"a": 3.351, "c": 16.915}, "sites": [["Sc", "1a", 0, 0, 0], ["Sc", "2g", 0, 0, 0.1998], ["Sc", "2g", 0, 0, 0.3979], ["Ga", "2h", 0.5, 0.5, 0.0999], ["Ga", "2h", 0.5, 0.5, 0.2995], ["Al", "1d", 0.5, 0.5, 0.5]]}}, "values": {"formation_energy_eV_per_atom": -0.598, "energy_above_hull_meV_per_atom": 55, "cohesive_energy_eV_per_atom": 4.11, "band_gap_eV": 0.0, "states_at_fermi_level_per_eV_per_atom": 0.39, "unenhanced_sommerfeld_coefficient_mJ_per_K2_per_mol_of_atoms": 0.93, "density_g_per_cm3": 4.71, "volume_Å3_per_atom": 18.72, "magnetic_order": "none", "dimensions_of_bonding": 3, "is_polar": false, "nearest_neighbours_Å": {"Sc–Ga": 2.88, "Sc–Al": 2.92}, "neighbours": {"Sc1": "8 Ga at 2.89 Å and 6 Sc at 3.34 Å", "Sc2": "8 Ga (4 at 2.89 and 4 at 2.90 Å) and 6 Sc (1 at 3.32 and 5 at 3.34 Å)", "Sc3": "4 Ga at 2.88 Å, 4 Al at 2.92 Å and 6 Sc (1 at 3.32, 4 at 3.34 and 1 at 3.44 Å)", "Ga1": "8 Sc at 2.89 Å and 6 Ga at 3.34 Å", "Ga2": "8 Sc (4 at 2.88 and 4 at 2.90 Å) [cube]", "Al": "8 Sc at 2.92 Å"}, "shortest_distances_of_other_pairs_Å": {"Al–Al": 3.34, "Ga–Al": 3.36}, "lowest_mixture_of_other_formulas": [{"formula": "Sc3Ga2", "space_group": "I4/mcm", "share_of_atoms": 0.5, "formation_energy_eV_per_atom": -0.643, "structure_is_from": "the Materials Project"}, {"formula": "Sc2Ga2Al", "space_group": "P4/mbm", "share_of_atoms": 0.5, "formation_energy_eV_per_atom": -0.663, "structure_is_from": "Alexandria"}], "energy_above_that_mixture_meV_per_atom": 55}, "notes_on_the_results": {"notes": ["The relaxed crystal is itself among the listed phases, one from Alexandria.", "No lower state came from starting with parallel spins."]}, "run_times": {"relaxation_and_ground_state": ["The learned potential PET-MAD, first guess at the structure, which DFT may not use (10 atoms): 17 s on 4 vCPUs (AMD EPYC).", "r²SCAN single point, 5 runs (10 atoms): from 7 s (256 k-points, light settings) to 17 s (256 k-points, spin-polarised, light settings) on 4 vCPUs (AMD EPYC), summing to 63 s.", "r²SCAN relaxation (10 atoms, 256 k-points, 4 steps): 9 s on 16 vCPUs (AMD EPYC).", "r²SCAN single point with band energies (10 atoms, 288 k-points, bands at 141 k-points): 6 s on 16 vCPUs (AMD EPYC).", "Together these used 9.3 vCPU-minutes."]}}